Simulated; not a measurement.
{"fragment": "IrF6", "formula": "IrF6", "covered_by": "Al*, 4 in the cell, or 3.9 a nm²", "face": "IrAl(110)", "about": "Part of a network of reactions for the thermal atomic layer deposition of IrAl on itself. The slab was cut from the crystal at rev-vdW-DF2's lattice (a = 3.006 Å), and is 6.5 Å thick, with its lowest 50% of atoms held and Al and Ir outermost. In rev-vdW-DF2 it had the lowest surface energy, by only 1 to 3%, of 8 endings of 5 low-index faces that aren't polar, each in its smallest cell, at chemical potentials midway between those of the film's equilibria with its two neighbouring solids. In rev-vdW-DF2's tests of this slab with Cl, CO and an adatom, a finer k-mesh than the energies' moved an energy of adsorption by up to 0.04 eV (2.2%), a wider cell (where the site was the same) by 0.02 eV (1.0%), and more held layers by 0.08 eV (4.1%), where the percentages are of those energies' mean size.", "method": "Plane-wave PAW DFT in our DFT code. rev-vdW-DF2 made the structures and vibrations, from starts that learned potentials proposed, and r²SCAN+rVV10, optB88-vdW and RPBE are single points on those structures. optB88-vdW is close kin to rev-vdW-DF2, so their agreement shows little. RPBE has no dispersion, so it binds large fragments too weakly, to the slab and to each other. A star marks what is adsorbed. Energies are electronic, with no zero-point energy unless they say so. PET-MAD ran with D3 dispersion. The slab is Al32Ir32, with its lowest 32 atoms held, in a cell of 1.02 nm² by 25 Å, with a dipole correction. Its k-mesh is 2×2 shifted for structures and 3×3 for energies, which are extrapolated from a Gaussian smearing of 0.2 eV. Each energy had a search for lower electronic states. rev-vdW-DF2's also tested for a magnet, and the other methods have spin only where it found one. In a bond or a structure the slab's atoms are marked (s) and the layer's (l), and z is from the slab's highest atom under the layer alone. Atoms count as bonded within 1.22 times the sum of their covalent radii plus 0.1 Å, and hollows of different stacking aren't told apart. Wavenumbers are with the slab held still, so by the reduced mass the stretch of a bond to one of its atoms is too low, by up to about half where that atom is much the lighter. The layer is held still too, so the stretch of a heavy atom's bond to one of its light atoms can be several times too low. The layer serves as the surface. Its atoms stay near their places in the lowest arrangement found in which all touch the slab, and none of the slab's moves by over about 1.8 Å. Each energy is taken against that layer alone. Whatever the equation names is added to the whole layer. Whether such a layer would form, or last at a process's temperature, isn't tested here.", "the_layer_alone_in_rev-vdW-DF2": {"copies_by_their_bonds": {"Al to 2 Al and 2 Ir": 4}}, "known_errors": ["Against 9 binding energies of H, O and small molecules on Ru, Rh and Ir, derived from measurements, the mean absolute error was 0.33 eV (29% of the mean size) in rev-vdW-DF2, 0.49 (43%) in r²SCAN+rVV10, 0.33 (29%) in optB88-vdW and 0.29 (25%) in RPBE. In rev-vdW-DF2, all of them were too strong. RPBE's error is mostly that of NH₃ and two alkanes, which it binds too weakly or not at all. In rev-vdW-DF2, 7 differences between them of over 0.2 eV (0.61 on average) were 25% off, and 100% had the right sign. So rev-vdW-DF2 missed our pass mark (0.2 eV and 25%, with differences under 50% off and 85% right in sign). Trends between faces are barely tested. No measured case had a halogen, a precursor or a large ligand, or was on Mo or a compound.", "In all 26 whole reactions that were checked against tabulated enthalpies (of metal halides, carbonyls and RuO₄), all four methods put the way from the gaseous precursor to the film too far uphill, by a mean 1.6 to 1.9 eV a molecule (47% to 57% of the mean size). Their spread doesn't show this error, and how it's shared among the steps is unknown.", "That check is of clean faces. Among spectators only two values were checked, water's binding among O on Ru and CO's barrier to burning among O on Rh (with 0.44 of a layer, against the measured 0.5), and the mean absolute error was 0.18 eV (20% of the mean size) in rev-vdW-DF2, 0.33 (37%) in r²SCAN+rVV10, 0.18 (21%) in optB88-vdW and 0.27 (30%) in RPBE. These are too few for a pass.", "A lower arrangement may exist. A fragment that is no step's reactant has seldom had such a start.", "Of 161 random states and tops on covered faces, a search twice as long from another seed found one lower by over 0.1 eV for 29 (18%), by 1.12 eV at most, and only a higher one for 25. It found one for 1 of the 2 that had none.", "In 14 random cases with no spin in the narrower cells, VASP's r²SCAN+rVV10 gave the saddles' heights over their two ends within 0.008 eV of this program's on average (1.0% of their mean size), and 0.04 eV at worst."], "search": "The learned potential PET-MAD relaxed 112 starts, and then 96 changes to the lowest. The starts brought the free molecule down onto the layer, and as that could bond its centre to the surface, 72 more were docked. Another learned potential relaxed the lowest again, with more starts. DFT relaxed 4 of the proposed structures.", "reaction": "IrF6(g) → IrF6*", "its_energy_eV": {"covered": {"rev-vdW-DF2": -7.78, "r²SCAN+rVV10": -8.4, "optB88-vdW": -8.13, "RPBE": -6.75, "range": "1.65 eV, 21% of their mean size (0.62 eV without RPBE)", "signs": "agree"}}, "in_rev-vdW-DF2": {"bonded": "Ir to 2 Al; F to 1 Al (×4)", "bonds_to_the_slab_Å": {"Ir1–Al(l)": [2.66, 2.88], "F2–Al(s)": [1.79], "F3–Al(l)": [1.77], "F5–Al(l)": [1.8], "F7–Al(l)": [1.84]}, "own_bonds_Å": {"Ir1–F2": 2.16, "Ir1–F3": 2.14, "Ir1–F4": 1.9, "Ir1–F5": 2.13, "Ir1–F6": 1.9, "Ir1–F7": 2.08}, "bader_charge_e": -2.78, "bader_charges_e": {"Ir1": 1.44, "F2": -0.83, "F3": -0.76, "F4": -0.54, "F5": -0.81, "F6": -0.54, "F7": -0.74}, "work_function_eV": {"the_layer_alone": 4.16, "with_it": 5.93}, "structure_Å": "Ir1 0.00 0.00 3.54; F2 -1.17 -1.34 2.31; F3 1.93 -0.92 3.43; F4 -0.38 -1.48 4.67; F5 0.39 1.81 2.49; F6 0.86 1.10 4.83; F7 -1.74 1.12 3.37; Al(l) 1.89 -0.45 1.73; Al(l) -1.26 1.88 1.76; Al(s) -1.34 -1.54 0.54"}, "notes": ["So that value says nothing of the layer's effect, and isn't given."], "doubts": ["Some of these results are doubtful; see the notes after them."], "notes_on_the_results": {"doubts": ["In rev-vdW-DF2 2 of 4 starts of IrF6* didn't stay as they were. The lowest of those became IrF2* + 4 F*, 9.29 eV below the given state, which may be short-lived.", "On PET-MAD 33 of 112 starts of IrF6* broke up, so it may split as it lands. Its state is only the lowest that stayed whole."]}, "run_times": ["a search for a fragment's layers with the learned potential PET-MAD (84 atoms): 885 s on 16 vCPUs (AMD EPYC).", "anneals by molecular dynamics, and relaxations with a learned potential, and not DFT (68 atoms): 103 s on one shared H100.", "relaxations with a learned potential, and not DFT, 2 runs (68 to 75 atoms): 1 to 24 s each on one shared H100.", "rev-vdW-DF2 relaxation of a slab in our DFT code, 9 runs (68 to 75 atoms): 38 to 686 s each on 16 vCPUs (AMD EPYC, Intel Xeon).", "rev-vdW-DF2 single point on a slab in our DFT code, with a search for lower electronic states, 4 runs (68 to 75 atoms): 30 to 587 s each on 16 vCPUs (AMD EPYC, Intel Xeon).", "a search for a fragment's poses with the learned potential PET-MAD (75 atoms): 834 s on 16 vCPUs (AMD EPYC).", "r²SCAN+rVV10 single point on a slab in our DFT code, with a search for lower electronic states, 2 runs (68 to 75 atoms): 124 to 126 s each on 16 vCPUs (AMD EPYC).", "optB88-vdW single point on a slab in our DFT code, with a search for lower electronic states, 2 runs (68 to 75 atoms): 37 to 75 s each on 16 vCPUs (AMD EPYC, Intel Xeon).", "RPBE single point on a slab in our DFT code, with a search for lower electronic states, 2 runs (68 to 75 atoms): 22 to 46 s each on 16 vCPUs (AMD EPYC, Intel Xeon).", "rev-vdW-DF2 force constants of an adsorbate by finite differences in our DFT code, 2 runs (75 atoms): 243 to 262 s each on 16 vCPUs (AMD EPYC, Intel Xeon)."]}